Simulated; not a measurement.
{"formula": "LaY(AsO4)2", "space_group": "I-4", "property": "lattice thermal conductivity", "of": {"temperature_K": 300}, "method": {"name": "the phonons' Boltzmann equation with three-phonon, four-phonon and isotope scattering, and wave-like tunnelling between branches, on forces from r²SCAN", "program": "The DFT code, phono3py 4.13 and FourPhonon 1.3, with our own scripts for the force constants", "known_error": "In our test of r²SCAN near 300 K on 44 crystals that are bonded in three dimensions, it lay typically 13% above single crystals' measured values and 50% above polycrystals', and one in ten was off by a factor of 2."}, "notes": ["La and Y are ordered here on sites with like surroundings, over which a real sample may mix them at random. The conductivity is the ordered model's. Scattering by disorder is left out, so the disordered alloy's may be several times lower, above all where it mixes unlike masses.", "The conductivity is a mean over directions, for the perfect lattice as it is at 0 K, whether or not that survives to this temperature.", "The force constants were fitted to the forces in 118 randomly displaced supercells, with Born charges found by perturbation theory with r²SCAN.", "The strongest bonds set the cubic forces' share, which says little of a loosely held atom.", "The carriers' medians are weighted by the heat that each mode carries, and that of the free path needn't be the product of the other two. These medians follow whichever modes still carry the heat, so more scattering can raise them.", "Branches are counted from the lowest at each wavevector.", "The phonons' mesh has 810 wavevectors, and a listed mode's share of the heat is that of all its equivalent wavevectors together. The modes nearest Γ also stand for the longer waves that the mesh misses, so their shares, and those of the lowest frequencies, depend on the mesh.", "Tunnelling between branches is in the conductivity, and is left out of the shares of the heat and of the medians.", "An element's sites are numbered in the order in which the structure lists them.", "Wavevectors q are in the reciprocal axes of the conventional cell.", "The remaining notes are on the crystal's structure and ground state.", "The gap in r²SCAN is typically 20 to 30% too narrow, by our tests."], "structure": {"cell": {"a": 5.094, "c": 11.561}, "sites": [["La", "2a", 0, 0, 0], ["Y", "2c", 0, 0.5, 0.25], ["As", "2b", 0, 0, 0.5], ["As", "2d", 0, 0.5, 0.75], ["O", "8g", 0.129, 0.2477, 0.4199], ["O", "8g", 0.147, 0.7465, 0.8245]], "relaxed_in": "r²SCAN", "starting_structure": "a calculated one from the Alexandria database"}, "values": {"conductivity_W_per_m_K": 6.1, "conductivity_by_axis_W_per_m_K": {"a": 6.8, "b": 6.8, "c": 4.5}, "isotopically_pure_conductivity_W_per_m_K": 6.1, "conductivity_in_100_nm_grains_W_per_m_K": 4.4, "conductivity_by_axis_within_one_100_nm_grain_W_per_m_K": {"a": 4.9, "b": 4.9, "c": 3.3}, "frequency_below_which_heat_is_carried_in_100_nm_grains_cm-1": {"50%": 92, "90%": 236}, "percent_of_heat_by_the_lowest_three_branches_in_100_nm_grains": 68, "lattice_thermal_diffusivity_mm2_per_s": 2.5, "isochoric_heat_capacity_MJ_per_m3_K": 2.45, "heat_carriers": {"median_free_path_nm": 27, "median_speed_km_per_s": 3.1, "median_lifetime_ps": 7.0, "percent_of_heat_capacity_that_carries_half_the_heat": 1.2}, "frequency_below_which_heat_is_carried_cm-1": {"50%": 76, "90%": 196}, "percent_of_heat_by_frequency_cm-1": {"0 to 50": 28, "50 to 100": 40, "100 to 150": 16, "150 to 200": 6, "200 to 250": 3, "250 to 300": 2, "over 300": 5}, "percent_of_heat_by_branch": {"1": 25, "2": 25, "3": 26, "4": 3, "5": 3, "6": 4, "7 to 36": 15}, "modes_that_carry_the_most_heat": [{"branch": 3, "at": "q = (1/9, 0, 0)", "equivalent_wavevectors": 4, "frequency_cm-1": 48, "speed_km_per_s": 6.6, "lifetime_ps": 26, "percent_of_heat": 5.4}, {"branch": 3, "at": "q = (1/9, 0, 1/5)", "equivalent_wavevectors": 8, "frequency_cm-1": 58, "speed_km_per_s": 6.1, "lifetime_ps": 15, "percent_of_heat": 4.2}, {"branch": 2, "at": "q = (1/9, 0, 0)", "equivalent_wavevectors": 4, "frequency_cm-1": 27, "speed_km_per_s": 4.5, "lifetime_ps": 40, "percent_of_heat": 4.0}, {"branch": 2, "at": "q = (1/9, 0, 1/5)", "equivalent_wavevectors": 8, "frequency_cm-1": 34, "speed_km_per_s": 3.9, "lifetime_ps": 21, "percent_of_heat": 2.4}, {"branch": 1, "at": "q = (1/9, 0, 1/5)", "equivalent_wavevectors": 8, "frequency_cm-1": 29, "speed_km_per_s": 3.1, "lifetime_ps": 30, "percent_of_heat": 2.1}, {"branch": 3, "at": "q = (1/9, 1/9, 1/5)", "equivalent_wavevectors": 8, "frequency_cm-1": 76, "speed_km_per_s": 6.0, "lifetime_ps": 8.4, "percent_of_heat": 2.0}, {"branch": 1, "at": "q = (1/9, 1/9, 0)", "equivalent_wavevectors": 4, "frequency_cm-1": 32, "speed_km_per_s": 3.9, "lifetime_ps": 34, "percent_of_heat": 2.0}, {"branch": 3, "at": "q = (0, 0, 1/5)", "equivalent_wavevectors": 2, "frequency_cm-1": 34, "speed_km_per_s": 5.8, "lifetime_ps": 30, "percent_of_heat": 1.8}], "heat_capacity_weighted_anharmonic_linewidth_percent_of_frequency": 1.3, "cubic_forces_at_classical_thermal_displacements_percent_of_harmonic": 14, "four_phonon_percent_of_heat_carrying_phonons_scattering": 3, "tunnelling_percent_of_conductivity": 4}, "ground_state": {"method": "r²SCAN", "program": "dft", "energy_above_hull_meV_per_atom": 24, "magnetic_order": "none"}, "notes_on_the_results": {"notes": ["The conductivity would be 4% higher without four-phonon scattering, and unchanged in the relaxation-time approximation.", "Our own correction for the longest sound waves, which phono3py's mesh samples poorly, gives 12% of the conductivity.", "The grains' walls are taken to scatter every phonon. The conductivity in grains includes 0.26 W/(m K) of tunnelling, which was calculated again with the walls' scattering added to the modes' widths. The values by axis within one grain include tunnelling.", "Tunnelling isn't calculated again for the mean values without four-phonon scattering and with one isotope of each element, but is held at 0.26 W/(m K).", "By the fitted force constants, the lowest optical mode at Γ is 125 cm⁻¹, moving the atoms mostly perpendicular to c, with 50% of its kinetic energy on La, 26% on O (18% on O1) and 14% on Y; and the lowest mode of the waves that double the cell, at the zone-boundary point q = (0, 0, 1), is 81 cm⁻¹, moving the atoms mostly perpendicular to c, with 45% of its kinetic energy on La, 21% on Y, 19% on As and 15% on O. A mode can be low because its atoms are heavy, so these shares needn't show which atom is held most loosely.", "A separate calculation of its harmonic spectrum, by frozen waves, found no imaginary mode at its own wavevectors."]}, "run_times": {"this_property": ["Drawing of randomly displaced supercells: 2 s on 4 vCPUs (AMD EPYC).", "r²SCAN single point, 44 runs: from 7 s (36 atoms, 18 k-points) to 14 s (60 atoms, 12 k-points) on 16 vCPUs (AMD EPYC), summing to 7.1 min.", "r²SCAN single point, 78 runs: from 10 s (48 atoms, 4 k-points) to 21 s (48 atoms, 2×2×2 k-mesh) on 4 vCPUs (AMD EPYC), summing to 20 min.", "r²SCAN DFPT permittivity and Born charges with their ground state (12 atoms, 75 k-points, further k-points of its own for the field's response): 9 s on 16 vCPUs (AMD EPYC).", "phono3py and FourPhonon, phonon Boltzmann transport with three-phonon scattering and randomly sampled four-phonon processes, after a fit of force constants to given forces (12 atoms, 810 three-phonon q-points): 4.2 min on 16 vCPUs (AMD EPYC).", "Together these used 4.4 vCPU-hours."]}}